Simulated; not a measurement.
{"material": "amorphous AlErO₃ on monolayer MoTe₂", "family": "amorphous insulators on monolayer channels", "design": {"channel": "MoTe2", "host": "Al", "guest": "Er", "share": 0.5, "nitrogen": 0}, "what": "one periodic stack of amorphous AlErO₃ and monolayer MoTe₂, with two interfaces", "formula": "Al30Er30Mo12H8O94Te24", "method": "A stack is periodic, with one perfect trigonal prismatic sheet of 12 formula units between the two faces of a film of the insulator. The film was melted and quenched alone by the learned potential PET-MAD, with every mass set to 25 u, and four hydrogens on each face, which extra anions balance (two H₂O in an oxide). Restraints kept it within 21 Å, the anions apart, and each hydrogen on an anion near its face. That potential, with D3's dispersion, laid the sheet on the film and set the stack's height. Then r²SCAN+rVV10 relaxed its atoms for up to about eight steps at Γ, and r²SCAN at one other k-point lined up the sheet and the film's middle by the potentials at their atoms. The insulator's edges are medians over 6 cells of the glass alone, which PET-MAD quenched and r²SCAN relaxed. They are from PBE0 with 1/ε∞ of exact exchange, in one snapshot of PET-MAD's zero-point and 300 K vibrations. The sheet is cut from the 2H crystal, as r²SCAN+rVV10 relaxes that. Its edges are the free sheet's in HSE06, each moved as spin–orbit coupling moves r²SCAN's. The code is our DFT code, but for the crystal, the spin–orbit shifts and the glass's ε∞, which are VASP's.", "check_against_measurements": {"summary": "This method failed its check, against 20 barriers for holes by photoemission on MoS₂ and WS₂ of one or more layers. A change of insulator was 1.31 eV off (root mean square), where 0.5 was allowed and predicting no change gives 1.28. The values were 1.0 eV off, and the worst, one each of TiO₂ and ZnO, 2.5 eV. Three changes of channel on silica were 0.95 eV off, against 0.57. Six conduction edges by internal photoemission were from 0.4 eV too low to 1.4 eV too high. These figures are from before hydrogen was tethered to the anions in the melt. The channel's gap, which the barrier for electrons subtracts, is unchecked, as are the density, the permittivity and the bonds.", "properties": {}}, "known_limit": "Where our DFT code holds a lanthanide's 4f shell in the core, it uses pslibrary's PAW files with an added f projector. That projector was set by agreement with VASP, so a repeat in VASP isn't wholly independent.", "caveats": ["The barriers rest on the dipoles of the film's faces, which the potential and the assumed amount of hydrogen set, and the standard errors leave that out. The potential feels no long-range field, and nothing keeps a film unpolarised. So a stack's barriers are for the film's middle, between faces whose own can differ by 2 eV. An insulator that is grown on a sheet may meet it quite differently, and its screening of the sheet's gap isn't included.", "A stack has a gap if r²SCAN gives it over 0.3 eV at its one k-point. The others are averaged in, and the mean is unsound if they are the majority.", "The learned potential treated Er as Y. DFT has Er with its 4f shell in the core, so the edges leave out any 4f levels.", "By our own rule, a cell is partly crystallised if its cations' strongest Bragg peak is over half a perfect crystal's. Glassy ones have 0.15 to 0.4 of it, and some lie between.", "The hybrid's gaps of these glasses can miss those of real films by about 2 eV either way. Silica's is 9.9 eV against a measured 8.9 (Afanas'ev and Stesmans, 2000).", "The quick quench leaves defects in some films, such as molecules of water, or silicon with under four anions."], "this_stack": {"electron_barrier_ev": 2.067, "hole_barrier_ev": 2.943, "r2scan_gap_at_one_k_point_ev": 1.526}, "mean_of_all_stacks": {"electron_barrier_ev": 2.323, "hole_barrier_ev": 2.687, "percent_with_a_gap": 100.0}, "partly_crystallised": false, "strongest_bragg_peak_of_the_cations": 0.121, "closest_pair_across_without_hydrogen": {"atoms": "Te–O", "angstrom": 3.2}, "hydrogens_on_no_anion": 0, "quench_ps": 13.8, "structure_from_learned_potential": {"lattice_angstrom": [[12.271, 0.0, 0.0], [-6.135, 10.627, 0.0], [0.0, 0.0, 26.577]], "sites_fractional": [["Mo", 0.1593, 0.66, 0.0684], ["Te", 0.8271, 0.3257, 0.0016], ["Te", 0.8265, 0.3257, 0.1362], ["Mo", 0.3271, 0.9931, 0.0692], ["Te", 0.9929, 0.6608, 0.0014], ["Te", 0.994, 0.6589, 0.1372], ["Mo", 0.1611, 0.1595, 0.0707], ["Te", 0.8272, 0.8273, 0.0024], ["Te", 0.827, 0.8261, 0.1378], ["Mo", 0.3286, 0.4931, 0.0691], ["Te", 0.9926, 0.1579, 0.0044], ["Te", 0.993, 0.16, 0.138], ["Mo", 0.4927, 0.8248, 0.0688], ["Te", 0.1605, 0.4921, 0.0015], ["Te", 0.1622, 0.495, 0.1354], ["Mo", 0.4934, 0.3268, 0.0691], ["Te", 0.1595, 0.9929, 0.0023], ["Te", 0.1615, 0.9926, 0.1376], ["Mo", 0.6607, 0.6605, 0.0697], ["Te", 0.3256, 0.3245, 0.0018], ["Te", 0.3281, 0.3274, 0.1374], ["Mo", 0.8251, 0.9918, 0.0708], ["Te", 0.4945, 0.659, 0.0013], ["Te", 0.4941, 0.6602, 0.1373], ["Mo", 0.6599, 0.1588, 0.0694], ["Te", 0.3267, 0.8267, 0.0011], ["Te", 0.3259, 0.8248, 0.136], ["Mo", 0.8275, 0.4936, 0.0689], ["Te", 0.4938, 0.1595, 0.0018], ["Te", 0.494, 0.1608, 0.1364], ["Mo", 0.9938, 0.8264, 0.0701], ["Te", 0.6603, 0.4936, 0.0018], ["Te", 0.6604, 0.4928, 0.1368], ["Mo", 0.9939, 0.3268, 0.0696], ["Te", 0.6602, 0.9923, 0.0024], ["Te", 0.6567, 0.9904, 0.1369], ["Al", 0.1628, 0.8742, 0.3714], ["O", 0.049, 0.1337, 0.5804], ["O", 0.3133, 0.0136, 0.5115], ["Er", 0.0138, 0.5902, 0.2978], ["Al", 0.4806, 0.7588, 0.5199], ["O", 0.4497, 0.6621, 0.5724], ["Al", 0.8753, 0.7379, 0.3745], ["O", 0.7295, 0.7516, 0.5825], ["Er", 0.2834, 0.6168, 0.3073], ["O", 0.6773, 0.4703, 0.7158], ["O", 0.7761, 0.7928, 0.3527], ["O", 0.3685, 0.2819, 0.7385], ["O", 0.0219, 0.8769, 0.3771], ["Er", 0.8689, 0.6118, 0.6861], ["O", 0.2489, 0.946, 0.3155], ["O", 0.8407, 0.9719, 0.6847], ["Al", 0.7301, 0.9362, 0.733], ["O", 0.0497, 0.93, 0.7565], ["O", 0.0427, 0.833, 0.667], ["O", 0.8115, 0.2294, 0.3218], ["Al", 0.1352, 0.197, 0.8411], ["O", 0.716, 0.9818, 0.8893], ["O", 0.1782, 0.7137, 0.257], ["O", 0.6715, 0.9364, 0.3121], ["O", 0.8036, 0.0667, 0.5969], ["O", 0.6008, 0.5474, 0.3157], ["Er", 0.5, 0.3625, 0.671], ["O", 0.3981, 0.8234, 0.3032], ["Al", 0.1001, 0.5854, 0.4048], ["O", 0.39, 0.4587, 0.4155], ["O", 0.8715, 0.6155, 0.3377], ["O", 0.3288, 0.2502, 0.2744], ["O", 0.9703, 0.4914, 0.4443], ["O", 0.4117, 0.5734, 0.2786], ["O", 0.207, 0.1056, 0.8371], ["Al", 0.6465, 0.4977, 0.7781], ["Al", 0.9434, 0.6573, 0.8146], ["O", 0.9186, 0.9918, 0.489], ["O", 0.6273, 0.9097, 0.5244], ["O", 0.2712, 0.9533, 0.4207], ["O", 0.2108, 0.1513, 0.4581], ["O", 0.4971, 0.6729, 0.4714], ["Al", 0.5539, 0.2371, 0.3998], ["Er", 0.3978, 0.4136, 0.3275], ["O", 0.8478, 0.3431, 0.6047], ["Er", 0.5856, 0.7335, 0.6393], ["Er", 0.171, 0.2758, 0.7256], ["O", 0.7745, 0.8838, 0.7873], ["O", 0.9092, 0.5022, 0.8307], ["Al", 0.6859, 0.2212, 0.6216], ["Al", 0.9297, 0.105, 0.6425], ["Al", 0.3899, 0.605, 0.4214], ["O", 0.4194, 0.3354, 0.5516], ["Al", 0.3167, 0.0932, 0.454], ["O", 0.0038, 0.269, 0.6618], ["O", 0.5776, 0.8208, 0.7151], ["O", 0.0638, 0.0833, 0.6755], ["Al", 0.1324, 0.9515, 0.8128], ["Al", 0.058, 0.7239, 0.5293], ["O", 0.6097, 0.2732, 0.2745], ["Al", 0.6782, 0.589, 0.583], ["O", 0.103, 0.4607, 0.2622], ["O", 0.7142, 0.3581, 0.4034], ["O", 0.7632, 0.2295, 0.8527], ["Al", 0.6358, 0.9951, 0.4669], ["Al", 0.694, 0.1788, 0.7372], ["O", 0.9862, 0.8165, 0.5243], ["O", 0.9934, 0.5056, 0.6775], ["Al", 0.7678, 0.3601, 0.8203], ["Er", 0.1012, 0.0205, 0.522], ["Er", 0.4199, 0.1414, 0.3007], ["O", 0.3748, 0.609, 0.6625], ["Er", 0.4818, 0.9449, 0.7019], ["O", 0.9219, 0.0903, 0.2971], ["O", 0.278, 0.9742, 0.785], ["O", 0.2008, 0.0353, 0.599], ["O", 0.0416, 0.1887, 0.7885], ["Er", 0.8688, 0.2899, 0.4157], ["O", 0.8224, 0.6805, 0.4365], ["Er", 0.1263, 0.5102, 0.5077], ["O", 0.5783, 0.2761, 0.6246], ["Al", 0.8208, 0.4533, 0.5713], ["Al", 0.3154, 0.8758, 0.4813], ["Al", 0.2942, 0.862, 0.2749], ["Al", 0.742, 0.7331, 0.7698], ["Er", 0.5193, 0.9224, 0.3671], ["O", 0.5235, 0.8806, 0.6241], ["O", 0.1366, 0.7159, 0.3667], ["O", 0.4725, 0.928, 0.4525], ["O", 0.2764, 0.4437, 0.5109], ["Al", 0.9654, 0.915, 0.7013], ["O", 0.0238, 0.3164, 0.4829], ["Al", 0.0052, 0.4031, 0.6346], ["O", 0.6239, 0.3648, 0.814], ["O", 0.7557, 0.1518, 0.4758], ["Er", 0.7972, 0.7855, 0.5014], ["O", 0.8185, 0.7571, 0.71], ["Er", 0.8634, 0.9894, 0.3722], ["O", 0.2289, 0.5682, 0.429], ["O", 0.0399, 0.4716, 0.3537], ["O", 0.142, 0.4934, 0.5936], ["Al", 0.1668, 0.1461, 0.6241], ["O", 0.2605, 0.3484, 0.8509], ["Al", 0.6393, 0.9922, 0.5835], ["Er", 0.3081, 0.7278, 0.6097], ["O", 0.7391, 0.141, 0.2331], ["O", 0.5325, 0.1241, 0.7489], ["O", 0.4887, 0.3024, 0.3575], ["O", 0.791, 0.6355, 0.8014], ["O", 0.5459, 0.5308, 0.6246], ["O", 0.452, 0.6992, 0.3684], ["O", 0.6922, 0.9578, 0.413], ["O", 0.5246, 0.1044, 0.3649], ["O", 0.1937, 0.4628, 0.7487], ["O", 0.8404, 0.4333, 0.2575], ["Er", 0.4665, 0.4661, 0.4906], ["O", 0.9498, 0.56, 0.5347], ["O", 0.7236, 0.0617, 0.7606], ["O", 0.1505, 0.7684, 0.5842], ["Er", 0.032, 0.2942, 0.3157], ["O", 0.396, 0.999, 0.2381], ["O", 0.4743, 0.2187, 0.4566], ["Er", 0.1746, 0.3118, 0.4319], ["Er", 0.3872, 0.6322, 0.7412], ["O", 0.0029, 0.1285, 0.8818], ["O", 0.2112, 0.3736, 0.3495], ["O", 0.1568, 0.7316, 0.479], ["O", 0.6095, 0.1137, 0.5717], ["O", 0.6792, 0.1352, 0.6738], ["Er", 0.1782, 0.826, 0.7331], ["Er", 0.6887, 0.4438, 0.3255], ["Al", 0.7428, 0.2618, 0.2679], ["O", 0.2778, 0.2965, 0.6454], ["O", 0.6678, 0.5687, 0.5164], ["O", 0.8109, 0.323, 0.7607], ["O", 0.704, 0.3677, 0.5267], ["Er", 0.8362, 0.0766, 0.8296], ["O", 0.7872, 0.5502, 0.6095], ["O", 0.0059, 0.6494, 0.7534], ["O", 0.3294, 0.771, 0.7392], ["Al", 0.777, 0.0784, 0.2845], ["O", 0.3542, 0.7861, 0.5296], ["Er", 0.8001, 0.5055, 0.4652], ["Er", 0.5046, 0.2159, 0.5439], ["O", 0.5809, 0.6013, 0.7689], ["O", 0.9816, 0.2015, 0.3931], ["Er", 0.3262, 0.4576, 0.5937], ["Er", 0.5981, 0.7219, 0.3112], ["Er", 0.409, 0.1765, 0.7915], ["O", 0.0518, 0.8011, 0.8397], ["Er", 0.0151, 0.4707, 0.755], ["Al", 0.1719, 0.8905, 0.6242], ["O", 0.297, 0.8925, 0.6603], ["Er", 0.9021, 0.1416, 0.5231], ["H", 0.4717, 0.0041, 0.225], ["H", 0.2932, 0.2466, 0.2417], ["H", 0.8166, 0.4536, 0.2256], ["H", 0.1181, 0.4676, 0.2264], ["H", 0.658, 0.8947, 0.8957], ["H", 0.7214, 0.196, 0.8842], ["H", 0.0001, 0.1058, 0.9166], ["H", 0.2429, 0.4162, 0.8505]]}, "structure_after_r2scan": {"lattice_angstrom": [[12.271, 0.0, 0.0], [-6.135, 10.627, 0.0], [0.0, 0.0, 26.577]], "sites_fractional": [["Mo", 0.1325, 0.6532, 0.0694], ["Te", 0.7994, 0.3188, 0.0024], ["Te", 0.7993, 0.3204, 0.137], ["Mo", 0.2999, 0.9865, 0.0701], ["Te", 0.9662, 0.6547, 0.002], ["Te", 0.9663, 0.6521, 0.1377], ["Mo", 0.1338, 0.1526, 0.0711], ["Te", 0.8003, 0.8212, 0.0032], ["Te", 0.7992, 0.8188, 0.139], ["Mo", 0.3006, 0.4858, 0.07], ["Te", 0.9647, 0.1506, 0.0047], ["Te", 0.9663, 0.1535, 0.1389], ["Mo", 0.4649, 0.8182, 0.0699], ["Te", 0.1332, 0.4857, 0.0022], ["Te", 0.1341, 0.4875, 0.1365], ["Mo", 0.4669, 0.321, 0.0698], ["Te", 0.1329, 0.9866, 0.0028], ["Te", 0.1346, 0.9864, 0.1388], ["Mo", 0.6339, 0.6532, 0.0704], ["Te", 0.2987, 0.3183, 0.0023], ["Te", 0.3008, 0.3204, 0.1381], ["Mo", 0.7974, 0.985, 0.0717], ["Te", 0.4671, 0.6526, 0.0023], ["Te", 0.4666, 0.6529, 0.138], ["Mo", 0.6326, 0.1522, 0.0705], ["Te", 0.2995, 0.82, 0.0019], ["Te", 0.2985, 0.8182, 0.1372], ["Mo", 0.7997, 0.487, 0.0694], ["Te", 0.467, 0.1534, 0.0025], ["Te", 0.4666, 0.1549, 0.1374], ["Mo", 0.9667, 0.8204, 0.0709], ["Te", 0.6333, 0.4874, 0.0019], ["Te", 0.6338, 0.4864, 0.1379], ["Mo", 0.9663, 0.3197, 0.0703], ["Te", 0.6323, 0.9855, 0.0032], ["Te", 0.6288, 0.9838, 0.1387], ["Al", 0.1663, 0.8763, 0.3732], ["O", 0.0561, 0.1367, 0.5746], ["O", 0.3203, 0.014, 0.5124], ["Er", 0.0201, 0.5863, 0.3046], ["Al", 0.4875, 0.7625, 0.5196], ["O", 0.4552, 0.6669, 0.5725], ["Al", 0.8794, 0.7372, 0.3771], ["O", 0.733, 0.7553, 0.5822], ["Er", 0.2892, 0.6149, 0.3118], ["O", 0.6807, 0.4724, 0.712], ["O", 0.7802, 0.7952, 0.3589], ["O", 0.3745, 0.2808, 0.7336], ["O", 0.0252, 0.8789, 0.3797], ["Er", 0.8719, 0.6137, 0.6845], ["O", 0.2539, 0.9494, 0.3179], ["O", 0.8399, 0.9712, 0.6828], ["Al", 0.7312, 0.9363, 0.7318], ["O", 0.0568, 0.9308, 0.7519], ["O", 0.0468, 0.8334, 0.6634], ["O", 0.82, 0.2293, 0.3281], ["Al", 0.1446, 0.1997, 0.8351], ["O", 0.7349, 0.9935, 0.887], ["O", 0.1788, 0.7092, 0.2621], ["O", 0.6676, 0.93, 0.3119], ["O", 0.8104, 0.0717, 0.5944], ["O", 0.6072, 0.5473, 0.3224], ["Er", 0.505, 0.3671, 0.668], ["O", 0.3954, 0.8179, 0.3087], ["Al", 0.1085, 0.5937, 0.4112], ["O", 0.3969, 0.459, 0.4179], ["O", 0.8749, 0.6142, 0.3402], ["O", 0.3438, 0.2527, 0.2776], ["O", 0.9746, 0.4893, 0.4476], ["O", 0.4186, 0.5719, 0.2851], ["O", 0.2168, 0.1081, 0.8319], ["Al", 0.6503, 0.4978, 0.7747], ["Al", 0.951, 0.659, 0.8106], ["O", 0.9231, 0.9897, 0.4857], ["O", 0.6319, 0.9139, 0.5241], ["O", 0.275, 0.9531, 0.4225], ["O", 0.2187, 0.155, 0.4593], ["O", 0.5053, 0.6728, 0.4732], ["Al", 0.5618, 0.2364, 0.401], ["Er", 0.4055, 0.4122, 0.3308], ["O", 0.8505, 0.3452, 0.6038], ["Er", 0.587, 0.7368, 0.6379], ["Er", 0.1767, 0.2816, 0.7218], ["O", 0.78, 0.885, 0.785], ["O", 0.9171, 0.5031, 0.8251], ["Al", 0.6892, 0.2229, 0.6206], ["Al", 0.929, 0.1066, 0.6426], ["Al", 0.3964, 0.6053, 0.424], ["O", 0.4297, 0.3424, 0.5529], ["Al", 0.3236, 0.0944, 0.4554], ["O", 0.0074, 0.2716, 0.6603], ["O", 0.5771, 0.8234, 0.7136], ["O", 0.0635, 0.0851, 0.6715], ["Al", 0.1412, 0.9534, 0.8078], ["Al", 0.0633, 0.7239, 0.5275], ["O", 0.6195, 0.2722, 0.2778], ["Al", 0.6809, 0.5924, 0.5834], ["O", 0.1114, 0.459, 0.2686], ["O", 0.7223, 0.3593, 0.4042], ["O", 0.7762, 0.232, 0.8473], ["Al", 0.6426, 0.9991, 0.4664], ["Al", 0.6984, 0.1776, 0.7345], ["O", 0.9957, 0.821, 0.5239], ["O", 0.9956, 0.5089, 0.6746], ["Al", 0.775, 0.3608, 0.8157], ["Er", 0.105, 0.0233, 0.5204], ["Er", 0.4298, 0.141, 0.3025], ["O", 0.3783, 0.6138, 0.6603], ["Er", 0.4819, 0.9451, 0.699], ["O", 0.9278, 0.0879, 0.3063], ["O", 0.2849, 0.976, 0.7784], ["O", 0.2025, 0.0376, 0.5965], ["O", 0.0477, 0.1854, 0.7826], ["Er", 0.8799, 0.2946, 0.4172], ["O", 0.8314, 0.6789, 0.4393], ["Er", 0.1354, 0.5076, 0.5093], ["O", 0.5817, 0.278, 0.6241], ["Al", 0.8227, 0.4561, 0.5714], ["Al", 0.3208, 0.8764, 0.4806], ["Al", 0.2951, 0.8589, 0.2789], ["Al", 0.7471, 0.734, 0.7672], ["Er", 0.5259, 0.9217, 0.3676], ["O", 0.5268, 0.8835, 0.6227], ["O", 0.1375, 0.717, 0.3698], ["O", 0.4782, 0.9267, 0.4518], ["O", 0.285, 0.4488, 0.5126], ["Al", 0.9693, 0.916, 0.6978], ["O", 0.033, 0.3173, 0.4857], ["Al", 0.009, 0.4056, 0.6327], ["O", 0.6294, 0.3636, 0.8096], ["O", 0.765, 0.155, 0.4755], ["Er", 0.808, 0.7838, 0.5024], ["O", 0.824, 0.7585, 0.7073], ["Er", 0.8763, 0.9914, 0.3798], ["O", 0.2362, 0.5684, 0.4322], ["O", 0.0509, 0.4731, 0.3597], ["O", 0.1489, 0.4962, 0.5931], ["Al", 0.1691, 0.1501, 0.6207], ["O", 0.2711, 0.3525, 0.8389], ["Al", 0.6446, 0.9971, 0.5826], ["Er", 0.3152, 0.7327, 0.6079], ["O", 0.7579, 0.1447, 0.2379], ["O", 0.5366, 0.1212, 0.7459], ["O", 0.4967, 0.3015, 0.3589], ["O", 0.7972, 0.6354, 0.7976], ["O", 0.5481, 0.5365, 0.6248], ["O", 0.4586, 0.7012, 0.3718], ["O", 0.7, 0.962, 0.4129], ["O", 0.53, 0.1022, 0.3661], ["O", 0.1951, 0.4652, 0.7434], ["O", 0.852, 0.433, 0.2634], ["Er", 0.474, 0.4714, 0.4925], ["O", 0.9505, 0.5629, 0.5346], ["O", 0.7323, 0.0653, 0.7594], ["O", 0.1584, 0.7693, 0.5817], ["Er", 0.0388, 0.2935, 0.3212], ["O", 0.4041, 0.9955, 0.2428], ["O", 0.4819, 0.2184, 0.4578], ["Er", 0.1838, 0.3146, 0.4344], ["Er", 0.3854, 0.6353, 0.7376], ["O", 0.0165, 0.1435, 0.8774], ["O", 0.2181, 0.3687, 0.353], ["O", 0.1604, 0.7264, 0.4766], ["O", 0.6118, 0.1164, 0.5705], ["O", 0.6813, 0.1312, 0.6712], ["Er", 0.1805, 0.8275, 0.728], ["Er", 0.6944, 0.4429, 0.3273], ["Al", 0.7538, 0.2615, 0.2728], ["O", 0.2779, 0.3009, 0.6433], ["O", 0.6733, 0.5721, 0.5168], ["O", 0.8164, 0.3253, 0.7552], ["O", 0.7059, 0.3696, 0.5267], ["Er", 0.8474, 0.0808, 0.8261], ["O", 0.7887, 0.5522, 0.6097], ["O", 0.0116, 0.6521, 0.749], ["O", 0.328, 0.7704, 0.7341], ["Al", 0.7842, 0.0748, 0.29], ["O", 0.358, 0.7856, 0.5286], ["Er", 0.8054, 0.503, 0.4658], ["Er", 0.5104, 0.2206, 0.5438], ["O", 0.5865, 0.6027, 0.766], ["O", 0.9919, 0.2053, 0.398], ["Er", 0.3323, 0.4646, 0.5942], ["Er", 0.6036, 0.7206, 0.3176], ["Er", 0.4141, 0.1757, 0.7859], ["O", 0.0611, 0.8029, 0.8349], ["Er", 0.0179, 0.4741, 0.7506], ["Al", 0.1766, 0.8928, 0.6206], ["O", 0.3022, 0.8962, 0.6572], ["Er", 0.9083, 0.1397, 0.5209], ["H", 0.4766, 0.996, 0.2286], ["H", 0.2982, 0.2418, 0.2469], ["H", 0.8367, 0.4531, 0.2299], ["H", 0.1212, 0.4679, 0.2326], ["H", 0.678, 0.9119, 0.9002], ["H", 0.7359, 0.1961, 0.8789], ["H", 0.012, 0.1272, 0.913], ["H", 0.2535, 0.42, 0.8422]]}, "definitions": "The barrier for holes is the channel's valence edge less the insulator's, and that for electrons is the insulator's conduction edge less the channel's. By our own rule, the glass's valence edge passes over one filled level for every 20 anions, which in oxides usually puts it 0.2 to 0.7 eV under the highest, and with nitrogen can put it further. Its conduction edge passes over up to as many empty levels that are spread over fewer than ten atoms.", "run_times": ["r²SCAN and HSE06 on the channel in our DFT code, 2 runs (3 to 12 atoms): 17 to 235 s each on 16 vCPUs (AMD EPYC, Intel Xeon).", "melt, quench and vibrations of the glass with PET-MAD, 6 runs (110 atoms): 2,322 to 3,211 s each on 4 vCPUs (AMD EPYC).", "r²SCAN relaxation of the glass in our DFT code, 6 runs (110 atoms): 105 to 1,560 s each on 16 vCPUs (AMD EPYC, Intel Xeon).", "levels of the glass in our DFT code, once with HSE06 and twice with dielectric-dependent PBE0, 6 runs (110 atoms): 203 to 401 s each on 16 vCPUs (AMD EPYC, Intel Xeon).", "melt and quench of the film with PET-MAD, 16 runs (162 atoms): 2,057 to 3,717 s each on 4 vCPUs (AMD EPYC).", "relaxation of the sheet on the film with PET-MAD and D3, 16 runs (198 atoms): 492 to 860 s each on 4 vCPUs (AMD EPYC, Intel Xeon).", "r²SCAN+rVV10 relaxation of the stack in our DFT code, 15 runs (198 atoms): 114 to 372 s each on 16 vCPUs (AMD EPYC, Intel Xeon).", "r²SCAN+rVV10 relaxation of the stack in our DFT code, with no result as it stopped with an error, 2 runs: 229 to 234 s each on 16 vCPUs (AMD EPYC)."]}